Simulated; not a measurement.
{"formula": "Sr3In2P4", "space_group": "C2/c", "property": "effective masses", "method": {"name": "r²SCAN+rVV10 without spin–orbit coupling or phonons, as the bare bands' conductivity masses, averaged over each edge's carriers at 300 K", "program": "The DFT code and BoltzTraP2 26.3.1", "known_error": "In our tests against HSE06 with spin–orbit coupling, r²SCAN's mean masses were 8% off for the electrons of 12 semiconductors and 13% off for the holes of nine, which were mostly too light."}, "notes": ["A carrier's mass is the harmonic mean over directions.", "The distance to the next band is the least at one k-point, among the states within 0.1 eV of the edge.", "Coordinates of k are in the reciprocal axes of the conventional cell.", "The remaining notes are on the crystal's structure and ground state.", "The gap in r²SCAN+rVV10 is typically 20 to 30% too narrow, by our tests."], "caution": "Some of these results are doubtful; see the notes after them.", "structure": {"cell": {"a": 13.418, "b": 10.525, "c": 6.864, "beta": 91.31}, "sites": [["Sr", "4e", 0, 0.0992, 0.25], ["Sr", "8f", 0.1209, 0.3719, 0.9664], ["In", "8f", 0.2024, 0.1233, 0.5933], ["P", "8f", 0.1106, 0.3307, 0.4746], ["P", "8f", 0.1534, 0.0908, 0.9451]], "relaxed_in": "r²SCAN+rVV10", "starting_structure": "a calculated one from the Open Quantum Materials Database"}, "values": {"electron_mass_mₑ": 0.46, "electron_masses_by_direction_mₑ": {"along b": 0.28, "along c": 0.59, "along a": 0.85}, "electron_density_of_states_mass_mₑ": 0.73, "effective_density_of_conduction_states_at_300_K_per_cm3": 1.6e+19, "conduction_bottom_at": "near k = (0.34, 0, −0.02)", "distance_to_the_next_conduction_band_eV": 0.07, "hole_mass_mₑ": 0.42, "hole_masses_by_direction_mₑ": {"at 17° from the normal to the ab plane": 0.23, "at 17° from a": 0.67, "along b": 0.78}, "hole_density_of_states_mass_mₑ": 0.45, "effective_density_of_valence_states_at_300_K_per_cm3": 7.5e+18, "valence_top_at": "Γ", "distance_to_the_next_valence_band_eV": 0.34}, "ground_state": {"method": "r²SCAN+rVV10", "program": "dft", "energy_above_hull_meV_per_atom": 16, "magnetic_order": "none"}, "notes_on_the_results": {"notes": ["HSE06 puts the conduction bottom at Γ, so the electrons' masses may differ from these.", "The remaining notes are on the crystal's structure and ground state.", "The crystal lies 16 meV per atom above another structure of this formula, one from the Materials Project in space group Pnnm."]}, "run_times": {"this_property": ["r²SCAN+rVV10 single point with band energies, 6 runs (18 atoms, 24 k-points): from 9 s (bands at 37 k-points) to 31 s (bands at 320 k-points) on 16 vCPUs, summing to 2.2 min.", "r²SCAN+rVV10 single point with band energies (18 atoms, 24 k-points, bands at 1 k-point): 10 s on 4 vCPUs (AMD EPYC).", "BoltzTraP2, band interpolation and Boltzmann transport (18 atoms, 8 bands, 779 irreducible k-points): 20 s on 4 vCPUs (AMD EPYC).", "Together these used 37 vCPU-minutes."]}}